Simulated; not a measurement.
{"formula": "Pd8Sb2Te", "space_group": "C2/m", "property": "optical response and colour of a metal", "method": {"name": "r²SCAN", "program": "dft", "known_error": "In our tests on 21 metals, its reflectance near 633 nm missed the measured one by 4 percentage points in the median, but by 19 to 28 in copper, TiN and AuAl₂, and in an earlier test by 38 in VN."}, "notes": ["The spectrum is that of independent particles, without local fields or spin–orbit coupling. The free electrons' damping isn't calculated, but taken as 0.1 eV. The transitions between bands are smeared by 0.1 eV, and their lifetimes, which would smooth peaks and dips, are left out.", "A reflectance is a flat surface's at normal incidence, and the colour is that of its mirror reflection in daylight. They and ε are means over polarisations. The film is free-standing and has that mean ε, and the sunlight is AM1.5G. The sphere is far smaller than the wavelength, and a value for a range is a mean over photon energy.", "The lowest plasmon is taken as the first energy at which ε₁ rises through zero with an ε₂ under 2, or under 5 if that zero is sharp."], "structure": {"cell": {"a": 14.711, "b": 4.267, "c": 6.455, "beta": 111.66}, "sites": [["Pd", "4i", 0.0951, 0, 0.4476], ["Pd", "4i", 0.1685, 0, 0.9323], ["Pd", "4i", 0.3164, 0, 0.7353], ["Pd", "4i", 0.4755, 0, 0.2447], ["Sb", "4i", 0.3134, 0, 0.3236], ["Te", "2a", 0, 0, 0]], "relaxed_in": "r²SCAN", "starting_structure": "a calculated one from the Alexandria database"}, "values": {"unscreened_plasma_energy_of_free_electrons_eV": 3.75, "least_unscreened_plasma_energy_over_polarisations_eV": 2.84, "polarisation_of_plasmon_and_onset": "in the direction in which the crystal conducts best", "lowest_plasmon_eV": null, "interband_onset_eV": null, "reflectance_percent": {"450 nm": 44, "550 nm": 48, "633 nm": 54, "650 nm": 55}, "permittivity_at_633_nm": {"ε1": -3.5, "ε2": 14}, "interband_ε2": {"0.5 eV": 101, "0.75 eV": 55, "1 eV": 39, "1.25 eV": 27, "1.5 eV": 19, "2 eV": 13, "3 eV": 11, "5 eV": 6.4}, "plasmonic_quality_−ε1/ε2_at_633_nm": 0.26, "colour_CIELAB": {"L*": 75, "a*": 3, "b*": 5, "C*": 6}, "sunlight_absorbed_by_an_opaque_piece_percent": 40, "daylight_through_a_10_nm_film_percent": 34, "width_of_hyperbolic_range_eV": 0.0, "absorption_of_a_small_sphere_in_water_um2_per_um3": {"400 to 700 nm": 21, "700 to 1350 nm": 5.8}, "mean_interband_ε2_from_800_to_2500_nm": 43}, "ground_state": {"method": "r²SCAN", "program": "dft", "energy_above_hull_meV_per_atom": 39, "magnetic_order": "none"}, "notes_on_the_results": {"notes": ["The free electrons' plasma energy is 3.75 eV (4.2 at 6° from c, 4.1 along b and 2.8 nearly perpendicular to the bc plane). The plasmon is given for light polarised in the direction in which the crystal conducts best. That polarisation's ε₁ first rises through zero at 2.60 eV, but with an ε₂ of 11 that is too damped to count as a plasmon. That polarisation has no plasmon up to 24 eV.", "For light polarised in the direction in which the crystal conducts best, the ε₂ of the transitions between bands is already over 1 at 0.3 eV, the lowest energy that is looked at, so no onset is given.", "At 633 nm, depending on the polarisation, the reflectance runs from 50 to 57%, a contrast of 6 points by the unrounded values.", "The absorption of a small sphere of it in water has no strong, clear peak between 0.5 and 5 eV, but rises to 66 μm² per μm³ by 5 eV. The sphere's plasmon needs ε₁ near −3.5 and a small ε₂.", "From 2.45 eV to 5.53 eV, ε₁ is negative for one polarisation and positive for another, and that is the widest of several such stretches. But to count as hyperbolic it has to be larger in size than ε₂ in both, and no such range is 0.05 eV wide. Within that stretch it comes nearest at 2.78 eV, where ε is −1.9 + 12i nearly perpendicular to the bc plane and 1.6 + 9.9i along b."]}, "run_times": {"this_property": ["r²SCAN single point with independent-particle optics (11 atoms, 320 k-points, 80-point k-mesh for the optics, 193 bands, k·p interpolation between the k-points): 40 s on 16 vCPUs (AMD EPYC)."]}}